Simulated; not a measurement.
{"formula": "Mg8CuAu2", "space_group": "Immm", "property": "orbital make-up of the electronic states", "method": {"name": "r²SCAN, with Löwdin's projections of the states", "program": "our DFT code", "known_error": "In our tests on 61 crystals, our DFT code and VASP agreed within 0.05 eV on a centre and 1 point on a share nine times in ten, but another choice of orbitals often changes a share by 10 to 60% of itself, and typically moves a centre by 0.1 eV, or by 0.3 for an early metal's d and 0.7 for a metal's p."}, "notes": ["Our DFT code projects the states on free atoms' orbitals, made orthogonal by Löwdin's method, and our own script averages over energy, so counts and shares are approximate.", "A shell's centre is the mean energy of the middle 80% of its filled states, over all its element's atoms, and its marks are the means around their 10% and 90% points. Its count includes its share of the bonds, so a formally empty shell has one too.", "Energies are from the Fermi level, and states are counted down to −12 eV. A shell may have gaps between its marks, so its centre is a mean and needn't be a level. Weight in a distant band can pull a mark far out, and the centre too.", "Densities of states are of both spins, and are converged to about 5%, except beside narrow peaks and in dips. Those at the Fermi level are averaged over about 0.1 eV, so beside a steep edge they take in its tail.", "These states are calculated without spin–orbit coupling, which would split Au 5d."], "caution": "Some of these results are doubtful; see the notes after them.", "values": {"filled_shells": {"Cu 3d": {"electrons_per_atom": 9.9, "centre_eV": -3.08, "lower_mark_eV": -3.4, "upper_mark_eV": -2.7}, "Au 5d": {"electrons_per_atom": 9.8, "centre_eV": -5.31, "lower_mark_eV": -5.7, "upper_mark_eV": -4.8}}, "states_at_the_fermi_level_per_eV_per_atom": 0.32, "mean_states_per_eV_per_atom_in_ranges_from_the_fermi_level": {"−1.5 to 0 eV": 0.34, "−0.3 to 0 eV": 0.31, "0 to 0.3 eV": 0.3, "0 to 1.5 eV": 0.28}, "shares_at_the_fermi_level_percent": {"Au 5d": 2, "Cu 3d": 1, "the rest": 97}, "states_at_the_fermi_level_per_eV_per_atom_of_its_element": {"Cu 3d": 0.048, "Au 5d": 0.028}}, "structure": {"cell": {"a": 4.495, "b": 7.531, "c": 12.42}, "sites": [["Mg", "4g", 0, 0.3095, 0], ["Mg", "4i", 0, 0, 0.1414], ["Mg", "8l", 0, 0.2208, 0.3422], ["Cu", "2b", 0, 0.5, 0.5], ["Au", "4j", 0.5, 0, 0.3076]], "relaxed_in": "r²SCAN", "starting_structure": "a calculated one from the Alexandria database"}, "ground_state": {"method": "r²SCAN", "program": "our DFT code", "energy_above_hull_meV_per_atom": 64, "magnetic_order": "none"}, "notes_on_the_results": {"notes": ["Within 1.5 eV of the Fermi level the density of states, per eV and atom and averaged over about 0.1 eV, is highest (0.38) at −1.25 eV. Within 1.5 eV of the Fermi level it is lowest (0.21) at +0.65 eV.", "The rest of the states lies in shells that aren't named, such as most elements' outer s, or in no orbital, as between the atoms. At the Fermi level it is so large that the named shells are a poor description. Most metals' empty p shells aren't projected on, so their neighbours' counts and shares take in part of that weight."]}, "run_times": {"this_property": ["Our DFT code, r²SCAN single point with density of states (11 atoms, 9×9×9 k-mesh, 16×16×16 k-mesh for the density of states): 44 s on 16 vCPUs (AMD EPYC)."]}}